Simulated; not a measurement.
{"formula": "Hf6CoGa2", "space_group": "P-62m", "property": "electron–phonon coupling and superconductivity", "method": {"name": "An attempt at harmonic phonons and their coupling to the electrons by linear response in r²SCAN, without spin–orbit coupling, and then at the isotropic Eliashberg equations, with an assumed μ* of 0.13, the conventional value (arXiv:cond-mat/9604124), which we take at the phonons' root mean square energy", "program": "dft", "known_error": "In our tests on 39 superconductors it gave 0.3 to 5.5 times the measured transition temperature, and typically 1.3 times, on 20 its λ was typically 1.5 times the value inferred from experiment, and a few metals that hardly superconduct, or don't, got transitions of up to 12 K."}, "notes": ["The DFT code relaxed the crystal again in r²SCAN, where its volume is the same. Linear response gave its harmonic phonons and their coupling to the electrons, on a mesh that stands for a supercell 13 Å wide. The electrons' smearing of 0.4 eV, with which the phonons were calculated, can hide a weak charge-density wave. For the sums over the Fermi surface, the phonons and their coupling were interpolated onto a much denser mesh.", "Spin fluctuations are left out, and if they are strong here they would lower the transition, or remove it.", "The remaining notes are on the crystal's structure and ground state.", "r²SCAN puts the magnetic metals Cr, Fe and Co too low in energy beside many of their compounds, so one that has been made can seem unstable, most of all where that element is among its competing phases."], "caution": "Some of these results are doubtful; see the notes after them.", "structure": {"cell": {"a": 7.724, "c": 3.323}, "sites": [["Hf", "3f", 0.4011, 0, 0], ["Hf", "3g", 0.7514, 0, 0.5], ["Co", "1a", 0, 0, 0], ["Ga", "2d", "1/3", "2/3", 0.5]], "relaxed_in": "r²SCAN", "starting_structure": "a calculated one from the Materials Project"}, "values": {"electron_phonon_coupling_lambda": null, "superconducting_temperature_K": null}, "ground_state": {"method": "r²SCAN", "program": "dft", "energy_above_hull_meV_per_atom": 11, "magnetic_order": "ferromagnetic", "kind_of_order_is_decided_in_this_method": false}, "notes_on_the_results": {"notes": ["No value is given. The ground state has moments, which a run in PBEsol didn't keep, and this calculation is of the crystal without them.", "The run's numbers follow all the same. They may be far off.", "Coupling: λ = 0.92, with 1.11 states per eV per atom at r²SCAN's Fermi level. The phonons that couple have a logarithmic mean of 11.0 meV and a root mean square of 13.5 meV, so λ⟨ω²⟩ = 167 meV². That product goes inversely as the mass of the atoms that move, so it weighs light atoms most, and compares the strength of scattering only between crystals of like masses. The highest phonon is 28.0 meV.", "Phonons under 11.0 meV give half of λ. By wavevector, the 39% of the zone that couples most strongly gives half. The three lowest of the 27 branches give 31%. By the atoms that move, Hf gives 0.71, Co gives 0.09 and Ga gives 0.12.", "Transition: the isotropic Eliashberg equations give 6.3 K with an assumed repulsion of μ* = 0.13 at the phonons' root mean square energy, 7.7 K with 0.10 and 5.0 K with 0.16. McMillan's formula gives 6.5 K, and Allen and Dynes's 6.8 K.", "The anisotropic equations, which let the gap vary over the Fermi surface as it can in a clean crystal, and follow the density of states away from the Fermi level, give 6.6 K. At a quarter of that temperature, the middle 90% of the states at the Fermi level have gaps of 0.73 to 1.33 meV, a spread of 59% of their mean.", "The coupling makes the electrons 1 + λ = 1.92 times as heavy, and with that their heat capacity over the temperature is γ = 45.05 mJ/(mol K²) per formula unit. The bands alone give a plasma energy of E = 3.7 eV and a Fermi speed of v = 0.30 × 10⁶ m/s, in the mean over directions. Without defects, the London penetration depth is then ħc√(1 + λ)/E = 74 nm. Mitrović's fit gives a superconducting gap of Δ = 1.02 meV for the isotropic transition, and so a coherence length of ħv/(πΔ(1 + λ)) = 32.4 nm.", "With an eighth of the points on the mesh for the Fermi surface, λ comes out within 1%, and the transition within 0.1 K. The density of states on the mesh for the Fermi surface is 4% above the converged one, so λ is probably about as much too high. The figure that is given for the states at the Fermi level is the converged one, and not the mesh's. The phonons' own mesh wasn't refined.", "The remaining notes are on the crystal's structure and ground state.", "The magnetic order is undecided, since the lowest states are too close to rank with confidence. DFT often gives a metal weak moments that the real one lacks, so this one's may not be real.", "The moments vanish in a run with spin–orbit coupling, so the magnetic order that is given may exist only without it."]}, "run_times": {"this_property": ["r²SCAN single point, 2 runs (9 atoms): 11 s (63 k-points) and 37 s (735 k-points) on 4 vCPUs (AMD EPYC).", "r²SCAN relaxation (9 atoms, 275 k-points, 4 steps): 28 s on 4 vCPUs (AMD EPYC).", "r²SCAN relaxation (9 atoms, 735 k-points, 4 steps): 28 s on 16 vCPUs (Intel Xeon).", "r²SCAN DFPT electron–phonon coupling with its ground state, Boltzmann resistivity and Eliashberg equations (9 atoms, 432 k-points, 16-point q-mesh, 3,456-point fine k- and q-mesh): 15 min on 60 vCPUs (Intel Xeon).", "Together these used 15 vCPU-hours."]}}